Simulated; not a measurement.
{"formula": "ZrFe2", "space_group": "Fd-3m", "property": "surface energy and work function", "of": {"face": "(1 0 0)", "terminations": ["Zr, with 2 Fe at 0.89 Å beneath it as cut", "2 Fe, with Zr at 0.89 Å beneath it as cut"]}, "method": {"name": "r²SCAN on a slab", "program": "dft", "known_error": "In our r²SCAN tests on four faces of Fe and Ni, work functions were 0.25 to 1.0 eV too low, and Fe's mean surface energy matched measurement; other magnets' are untested."}, "notes": ["The slab was started in the crystal's magnetic order, and no other was tried at the face.", "The surface stress is rough: in our test on one face of a metal, it went from 0.8 to 1.9 N/m with the mesh and the thickness.", "The moments are sizes, for each element's outermost atoms, however deep those lie. Each is within a sphere whose radius is about 0.4 of its atom's shortest bond, so a change in that bond at the face changes the value by that alone.", "The cut breaks 39.7 Zr–Fe (2.94 Å), 15.9 Fe–Fe (2.51 Å) and 7.9 Zr–Zr (3.07 Å) bonds per nm², for the two new faces together.", "The slab's two sides differ, so its energy and stress are their means, and any pair of numbers is in the order of the terminations.", "The slab is bare and stoichiometric. A learned potential (PET-OMat) chose its cut and starting positions, from which r²SCAN relaxed it, with its middle held. A reconstruction may have been missed, and no other thickness was tried.", "The remaining notes are on the crystal's structure and ground state.", "r²SCAN can give a metal moments that are too large, or that the real one lacks, and can choose the wrong order."], "values": {"mean_surface_energy_J_per_m2": 2.5, "work_function_eV": [3.26, 3.89], "mean_tensile_surface_stress_averaged_over_directions_N_per_m": 1.5, "outer_atoms_move_out_from_slab_middle_A": [{"Zr": -0.12}, {"Fe": -0.13}], "moment_within_spheres_of_topmost_atoms_μB": [{"Zr": 0.95, "Fe": 2.75}, {"Zr": 0.77, "Fe": 2.85}], "their_moment_within_spheres_in_the_crystal_μB": [{"Zr": 0.72, "Fe": 2.51}, {"Zr": 0.72, "Fe": 2.51}]}, "structure": {"origin_choice": 2, "cell": {"a": 7.101}, "sites": [["Zr", "8a", 0.125, 0.125, 0.125], ["Fe", "16d", 0.5, 0.5, 0.5]], "relaxed_in": "r²SCAN", "starting_structure": "a measured one from the Crystallography Open Database", "slab": {"atoms": 18, "thickness_A": 10.7, "surface_cell": {"a": 5.02, "b": 5.02, "gamma": 90.0}}}, "ground_state": {"method": "r²SCAN", "program": "dft", "energy_above_hull_meV_per_atom": 0, "magnetic_order": "ferrimagnetic"}, "notes_on_the_results": {"notes": ["Another cut of this face gives 2.5 J/m²."]}, "run_times": {"this_property": ["The learned potential PET-OMat, first guess at the structure, which DFT may not use (6 atoms): 13 s on 4 vCPUs (AMD EPYC).", "The learned potential PET-OMat, screening and relaxations of candidate slabs, 4 runs (at most 96 atoms): from 27 s (1 face) to 89 s (7 faces) on 16 vCPUs, summing to 3.1 min.", "r²SCAN relaxation in a fixed cell, 7 runs (spin-polarised, cell with vacuum): from 29 s (18 atoms, 64 k-points, 4 steps) to 7.2 min (60 atoms, 24 k-points, 5 steps) on 16 vCPUs (AMD EPYC), summing to 19 min.", "r²SCAN single point, 7 runs (spin-polarised): from 42 s (18 atoms, 121 k-points, cell with vacuum) to 6.4 min (60 atoms, 44 k-points, cell with vacuum) on 16 vCPUs, summing to 20 min.", "r²SCAN single point, 5 runs (spin-polarised): from 63 s (6 atoms, 1,936 k-points) to 4.3 min (12 atoms, 1,216 k-points) on 4 vCPUs, summing to 13 min.", "r²SCAN single point (36 atoms, 64 k-points, spin-polarised, cell with vacuum): 8 s on one H100 GPU.", "Together these used 12 vCPU-hours and 8 s of an H100.", "These runs were for 7 cuts of its faces together."]}}